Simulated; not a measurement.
{"formula": "Cs2AgF6", "space_group": "I4/mmm", "property": "electric field gradients and quadrupole couplings", "method": {"name": "r²SCAN", "program": "dft", "known_error": "In our tests on 74 crystals, none a known magnet or with a U, 83 quadrupole couplings lay typically 10% from the measured ones, but small ones can be far off, and in four salts with nearly degenerate d orbitals Fe's Mössbauer splittings were mostly 1.6 to 3 times too large."}, "notes": ["The gradients are for atoms at rest. Vzz is the tensor's principal value of largest size. A coupling is the size of eQVzz/h, for the isotope's tabulated quadrupole moment Q (Stone, IAEA, INDC(NDS)-0833, 2021). A site's number counts its element's sites in the structure's order.", "The gradients are those of the magnetic state, whose order, uneven filling of the orbitals or slight distortion can give a site a gradient or an asymmetry that the structure's symmetry forbids. Where it makes a site's atoms differ, the largest is given. An NQR line leaves out the hyperfine field of that order, which would split it.", "The remaining notes are on the crystal's structure and ground state.", "r²SCAN can choose the wrong magnetic order, or give one to a crystal that really has none."], "caution": "The crystal's structure or ground state is in some doubt; see the notes after the results.", "structure": {"cell": {"a": 6.25, "c": 9.512}, "sites": [["Cs", "4d", 0, 0.5, 0.25], ["Ag", "2a", 0, 0, 0], ["F", "4e", 0, 0, 0.2205], ["F", "8h", 0.218, 0.218, 0]], "relaxed_in": "r²SCAN", "starting_structure": "a calculated one from the Materials Project"}, "values": {"sites": {"Cs": {"Vzz_1e21_V_per_m2": 1.67, "asymmetry": 0.0, "Vzz_axis": "along c", "isotope": "133Cs", "quadrupole_coupling_size_MHz": 0.138, "highest_NQR_line_MHz": 0.03}, "Ag": {"Vzz_1e21_V_per_m2": -18.9, "asymmetry": 0.0}, "F1": {"Vzz_1e21_V_per_m2": 16.2, "asymmetry": 0.0}, "F2": {"Vzz_1e21_V_per_m2": 23.8, "asymmetry": 0.01}}}, "ground_state": {"method": "r²SCAN", "program": "dft", "energy_above_hull_meV_per_atom": 0, "magnetic_order": "antiferromagnetic", "kind_of_order_is_decided_in_this_method": false}, "notes_on_the_results": {"notes": ["The remaining notes are on the crystal's structure and ground state.", "The starting structure has space group Fm-3m with 9 atoms in the primitive cell.", "The magnetic order is undecided, since the lowest states are too close to rank with confidence.", "Against the structure on which the magnetic orders were first compared, the change to the lowest one's structure strains the crystal by up to 5.2%.", "Without a U, the gap in r²SCAN of a compound with moments on an open d shell can be several times too narrow.", "The search for the ground state also went on from the structure and moments of another calculation of this crystal, which had ended lower than its usual starts, and whose times aren't counted here. That calculation began from its own structure, in space group I4/mmm, which may have been a measured one."]}, "run_times": {"this_property": ["r²SCAN single point with electric field gradients (18 atoms, 100 k-points, spin-polarised): 30 s on 4 vCPUs (Intel Xeon)."]}}